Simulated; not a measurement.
{"series": "Ions by the loss of Cl from SiClₙ(OEt), in the gas", "what_changes": "the number of Cl ligands, n", "about": "These values are gathered from the members' own records, and the series may have further members that aren't given here. A pair of members is compared in the methods that have both. The methods disagree on it if two put it in opposite orders, each by more than any stated margin, and it's otherwise too close to tell if one is within that margin. Signs are counted likewise. A percentage is null where the mean size is within the margin. Agreement between methods doesn't show that they're right.", "quantities": [{"quantity": "the threshold at 0 K of dissociative attachment, with the electron on what is lost, in eV", "methods_and_checks": ["A threshold is the least energy that an electron has to bring for the parts at rest, with no barrier or resonance calculated, and a negative one means that the step gives out energy. Single points in PySCF, in a triple-zeta basis with diffuse functions (quadruple zeta for CCSD(T)), on ωB97X-D3(BJ) structures, with a shared spin–orbit shift and, unless the value is vertical, zero-point energy. A member may never have been made. Each ion has the lowest form that any start reached. Other isomers weren't searched for, and may lie lower. Thresholds of attachment aren't checked against measurements."], "members": [{"member": "e⁻ + SiCl(OEt) → Si(OEt) + Cl⁻", "ωB97M-V": 1.17, "PBE0-D3(BJ)": 1.08, "r²SCAN-D4": 1.05, "B2GP-PLYP-D3(BJ)": 1.08, "CCSD(T)": 1.1}, {"member": "e⁻ + SiCl2(OEt) → SiCl(OEt) + Cl⁻", "ωB97M-V": -1.03, "PBE0-D3(BJ)": -0.67, "r²SCAN-D4": -0.57, "B2GP-PLYP-D3(BJ)": -0.83, "CCSD(T)": -0.9}], "agreement": {"margin": 0.05, "all methods": {"on_each_member's_sign": {"agree": 2, "disagree": 0}, "on_each_pair's_order": {"agree": 1, "disagree": 0}}, "PBE0-D3(BJ) against ωB97M-V": {"on_each_member's_sign": {"agree": 2, "disagree": 0}, "on_each_pair's_order": {"agree": 1, "disagree": 0}, "mean_difference": 0.135, "mean_absolute_difference_as_percent_of_the_mean_size": 20.5, "mean_absolute_difference_in_changes_between_members_as_percent_of_their_mean_size": 20.5}, "r²SCAN-D4 against ωB97M-V": {"on_each_member's_sign": {"agree": 2, "disagree": 0}, "on_each_pair's_order": {"agree": 1, "disagree": 0}, "mean_difference": 0.17, "mean_absolute_difference_as_percent_of_the_mean_size": 26.4, "mean_absolute_difference_in_changes_between_members_as_percent_of_their_mean_size": 26.4}, "B2GP-PLYP-D3(BJ) against ωB97M-V": {"on_each_member's_sign": {"agree": 2, "disagree": 0}, "on_each_pair's_order": {"agree": 1, "disagree": 0}, "mean_difference": 0.055, "mean_absolute_difference_as_percent_of_the_mean_size": 13.2, "mean_absolute_difference_in_changes_between_members_as_percent_of_their_mean_size": 13.2}, "CCSD(T) against ωB97M-V": {"on_each_member's_sign": {"agree": 2, "disagree": 0}, "on_each_pair's_order": {"agree": 1, "disagree": 0}, "mean_difference": 0.03, "mean_absolute_difference_as_percent_of_the_mean_size": 9.1, "mean_absolute_difference_in_changes_between_members_as_percent_of_their_mean_size": 9.1}}}, {"quantity": "the threshold at 0 K of dissociative ionisation, in eV", "methods_and_checks": ["A threshold is the least energy that an electron has to bring for the parts at rest, with no barrier or resonance calculated, and a negative one means that the step gives out energy. Single points in PySCF, in a triple-zeta basis with diffuse functions (quadruple zeta for CCSD(T)), on ωB97X-D3(BJ) structures, with a shared spin–orbit shift and, unless the value is vertical, zero-point energy. A member may never have been made. Each ion has the lowest form that any start reached. Other isomers weren't searched for, and may lie lower. The check that follows covers only the members that are marked as within it. On 16 measured thresholds of dissociative ionisation (of halomethanes, three hydrides and three carbonyls), ωB97M-V is off by a mean of 0.25 eV (2.1%), which passes the limit of 3% that was set beforehand, as do its trends."], "members": [{"member": "e⁻ + SiCl(OEt) → Si(OEt)⁺ + Cl + 2 e⁻", "ωB97M-V": 10.67, "PBE0-D3(BJ)": 10.83, "r²SCAN-D4": 10.87, "B2GP-PLYP-D3(BJ)": 10.62, "CCSD(T)": 10.71}, {"member": "e⁻ + SiCl2(OEt) → SiCl(OEt)⁺ + Cl + 2 e⁻", "ωB97M-V": 11.58, "PBE0-D3(BJ)": 11.68, "r²SCAN-D4": 11.69, "B2GP-PLYP-D3(BJ)": 11.56, "CCSD(T)": 11.65}], "agreement": {"margin": 0.05, "all methods": {"on_each_member's_sign": {"agree": 2, "disagree": 0}, "on_each_pair's_order": {"agree": 1, "disagree": 0}}, "PBE0-D3(BJ) against ωB97M-V": {"on_each_member's_sign": {"agree": 2, "disagree": 0}, "on_each_pair's_order": {"agree": 1, "disagree": 0}, "mean_difference": 0.13, "mean_absolute_difference_as_percent_of_the_mean_size": 1.2, "mean_absolute_difference_in_changes_between_members_as_percent_of_their_mean_size": 6.6}, "r²SCAN-D4 against ωB97M-V": {"on_each_member's_sign": {"agree": 2, "disagree": 0}, "on_each_pair's_order": {"agree": 1, "disagree": 0}, "mean_difference": 0.155, "mean_absolute_difference_as_percent_of_the_mean_size": 1.4, "mean_absolute_difference_in_changes_between_members_as_percent_of_their_mean_size": 9.9}, "B2GP-PLYP-D3(BJ) against ωB97M-V": {"on_each_member's_sign": {"agree": 2, "disagree": 0}, "on_each_pair's_order": {"agree": 1, "disagree": 0}, "mean_difference": -0.035, "mean_absolute_difference_as_percent_of_the_mean_size": 0.3, "mean_absolute_difference_in_changes_between_members_as_percent_of_their_mean_size": 3.3}, "CCSD(T) against ωB97M-V": {"on_each_member's_sign": {"agree": 2, "disagree": 0}, "on_each_pair's_order": {"agree": 1, "disagree": 0}, "mean_difference": 0.055, "mean_absolute_difference_as_percent_of_the_mean_size": 0.5, "mean_absolute_difference_in_changes_between_members_as_percent_of_their_mean_size": 3.3}}}, {"quantity": "the threshold at 0 K of dissociative attachment, with the electron on what remains, in eV", "methods_and_checks": ["A threshold is the least energy that an electron has to bring for the parts at rest, with no barrier or resonance calculated, and a negative one means that the step gives out energy. Single points in PySCF, in a triple-zeta basis with diffuse functions (quadruple zeta for CCSD(T)), on ωB97X-D3(BJ) structures, with a shared spin–orbit shift and, unless the value is vertical, zero-point energy. A member may never have been made. Each ion has the lowest form that any start reached. Other isomers weren't searched for, and may lie lower. Thresholds of attachment aren't checked against measurements."], "members": [{"member": "e⁻ + SiCl(OEt) → Si(OEt)⁻ + Cl", "ωB97M-V": 4.41, "PBE0-D3(BJ)": 4.05, "r²SCAN-D4": 4.01, "B2GP-PLYP-D3(BJ)": 4.23, "CCSD(T)": 4.18}, {"member": "e⁻ + SiCl2(OEt) → SiCl(OEt)⁻ + Cl", "ωB97M-V": 2.24, "PBE0-D3(BJ)": 2.31, "r²SCAN-D4": 2.41, "B2GP-PLYP-D3(BJ)": 2.29, "CCSD(T)": 2.22}], "agreement": {"margin": 0.05, "all methods": {"on_each_member's_sign": {"agree": 2, "disagree": 0}, "on_each_pair's_order": {"agree": 1, "disagree": 0}}, "PBE0-D3(BJ) against ωB97M-V": {"on_each_member's_sign": {"agree": 2, "disagree": 0}, "on_each_pair's_order": {"agree": 1, "disagree": 0}, "mean_difference": -0.145, "mean_absolute_difference_as_percent_of_the_mean_size": 6.5, "mean_absolute_difference_in_changes_between_members_as_percent_of_their_mean_size": 19.8}, "r²SCAN-D4 against ωB97M-V": {"on_each_member's_sign": {"agree": 2, "disagree": 0}, "on_each_pair's_order": {"agree": 1, "disagree": 0}, "mean_difference": -0.115, "mean_absolute_difference_as_percent_of_the_mean_size": 8.6, "mean_absolute_difference_in_changes_between_members_as_percent_of_their_mean_size": 26.3}, "B2GP-PLYP-D3(BJ) against ωB97M-V": {"on_each_member's_sign": {"agree": 2, "disagree": 0}, "on_each_pair's_order": {"agree": 1, "disagree": 0}, "mean_difference": -0.065, "mean_absolute_difference_as_percent_of_the_mean_size": 3.5, "mean_absolute_difference_in_changes_between_members_as_percent_of_their_mean_size": 10.6}, "CCSD(T) against ωB97M-V": {"on_each_member's_sign": {"agree": 2, "disagree": 0}, "on_each_pair's_order": {"agree": 1, "disagree": 0}, "mean_difference": -0.125, "mean_absolute_difference_as_percent_of_the_mean_size": 3.8, "mean_absolute_difference_in_changes_between_members_as_percent_of_their_mean_size": 9.7}}}]}